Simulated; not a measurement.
{"molecule": "HOCH2CH2OH", "what": "How ethylene glycol ionises, takes up an electron and breaks into ions, in the gas", "formula": "C2H6O2", "smiles": "OCCO", "about": "Each species is calculated as one molecule in vacuum, in its lowest form found. Molecules are chosen to fill series, and some have never been made.", "series": ["The ions of the hydroxyl compounds ROH, in the gas", "Ions by the loss of CH2OH from the hydroxyl compounds ROH, in the gas", "Ions by the loss of OH from the hydroxyl compounds ROH, in the gas", "Ions by the loss of H from the hydroxyl compounds ROH, in the gas"], "method": {"program": "PySCF 2.15.1, with density fitting. Our own code converges most of its orbitals, by direct minimisation, moves the atoms, and does some of its sums in a faster order.", "structures": "Relaxed in ωB97X-D3(BJ) and def2-TZVP (def2-SVP on C and H past 12 atoms), with core potentials beyond Kr, and with diffuse s and p functions for an anion. Differences of its forces gave the harmonic vibrations. Hirshfeld's charges and spins rest on spherical, spin-restricted Hartree–Fock atoms in their ground configurations, with fractional fillings.", "search": "A neutral's shapes, conformers and spins were searched with the learned potential OrbMol-v2, and then with DFT. Each ion was relaxed in its likely spins, first in def2-SVP, from the neutral's structure, from forms that the potential proposed and, with up to 8 atoms, from stretched and bent ones. It's the lowest form that any start reached, even if its bonds changed. Other isomers weren't searched for, and may lie lower. HOCH2CH2O⁺ also started from a form that a separate search had found.", "energies": "Differences of single points on those structures, with all electrons and scalar relativity (X2C), in x2c-TZVPPall with diffuse s, p and d functions (on H, x2c-TZVPall with a diffuse s). Each electronic state is the lowest found in ωB97X-D3(BJ), and the other methods start from it. Open shells are unrestricted, and so is a singlet where that was found to lower it. The main method is ωB97M-V, whose VV10 term is added after convergence, and B2GP-PLYP is a double hybrid. Each species has the spin that is lowest in ωB97M-V, unless all three other functionals put another lower. PBE0, and r²SCAN more so, tend to spread a hole or an extra electron too widely, which makes such ions too stable. An anion counts only if it holds its electron, in ωB97M-V and at its own structure, since the energy of one that doesn't depends on the basis.", "CCSD(T)": "On BHandHLYP's determinant of the same state, in x2c-QZVPPall with diffuse s to f functions (on H, x2c-TZVPPall with diffuse s and p). The empty orbitals are cut to the natural ones with fillings over about 10⁻⁴, and MP2 adds the rest. The valence is correlated, with the outer core of groups 1 to 12 and the filled d shell of groups 13 and 14. It isn't extrapolated to a complete basis.", "shared_terms": "Every method's value includes the same spin–orbit shift, from two-component X2C with Boettger's screening, in a split-valence basis, with 30% exact and 70% non-collinear Slater exchange, whose spin part is scaled where a transition metal's spin would otherwise change. In tests that scaling itself lowered a state by up to 0.14 eV (2% of an ionisation energy), and which states had it isn't recorded. The shift can also miss much of a degenerate level's lowering, which matters most in small radicals of heavy metals. Adiabatic values and thresholds are for 0 K, with the same unscaled zero-point energies. Vertical ones have none. An affinity is positive where the anion lies below the neutral.", "neutrals_whose_search_was_refined_in_PBE0-D3(BJ)_in_dft": ["OH"]}, "checks_against_measurements": ["On 58 measured vertical ionisation energies of main-group molecules (all closed-shell, and mostly halides, hydrides and organics), ωB97M-V is off by a mean of 0.14 eV (1.3%), which passes the limit of 3% that was set beforehand, as do its trends. Its mean signed error is -0.7%, and its largest is 0.64 eV. Its differences between related molecules are 8% off, and 123 of the 123 that are clearly not zero have the right sign. The other methods' mean errors are PBE0-D3(BJ) 2.6% on 58, r²SCAN-D4 3.9% on 58, B2GP-PLYP-D3(BJ) 1.5% on 58, CCSD(T) 0.8% on 57.", "On 34 measured adiabatic ionisation energies of main-group molecules (mostly small hydrides, halides and alkyls, and none of Ga, In, Sn or Zn), ωB97M-V is off by a mean of 0.16 eV (1.6%), which passes the limit of 3% that was set beforehand, as do its trends. Its mean signed error is -1.5%, and its largest is 0.49 eV. Its differences between related molecules are 6% off, and 62 of the 63 that are clearly not zero have the right sign. The other methods' mean errors are PBE0-D3(BJ) 2.0% on 52, r²SCAN-D4 2.6% on 52, B2GP-PLYP-D3(BJ) 1.4% on 52, CCSD(T) 0.7% on 52. Cases that ωB97M-V was probably fitted to don't count for it.", "On 16 measured thresholds of dissociative ionisation (of halomethanes, three hydrides and three carbonyls), ωB97M-V is off by a mean of 0.25 eV (2.1%), which passes the limit of 3% that was set beforehand, as do its trends. Its mean signed error is -2.1%, and its largest is 0.86 eV. Its differences between related molecules are 8% off, and 20 of the 21 that are clearly not zero have the right sign. The other methods' mean errors are PBE0-D3(BJ) 0.8% on 16, r²SCAN-D4 2.1% on 16, B2GP-PLYP-D3(BJ) 4.0% on 16, CCSD(T) 1.0% on 14.", "Vertical affinities and the other thresholds have no check of their own."], "check_of_the_search": "120 of these molecules, of up to 25 atoms, were drawn at random and calculated again from other starts, with twice the search. Of 63 main-group ones, 59 kept their ionisation energies and adiabatic affinity within 0.05 eV (about 0.5% of an ionisation energy), and in 1 a value changed by over 0.2 eV or only one search found the ion. Of 57 with a transition metal, 54 kept their ionisation energies and adiabatic affinity within 0.05 eV (about 0.5% of an ionisation energy), and in none a value changed by over 0.2 eV or only one search found the ion.", "check_in_a_second_code": "Psi4 1.11 repeated ωB97M-V's single points for 56 small molecules drawn at random, from its own first guess and with no search for the electronic state. Of 99 adiabatic ionisation energies and affinities, 88 agree within 0.02 eV (about 0.2% of an ionisation energy, or 1% of an affinity), and 9 differ by over 0.1 eV. In 8 of those Psi4's total energies are the higher, as they would be if it stopped in a higher state. The median difference is 0.3 meV. ", "ionisation": {"vertical_ionisation_energy": {"eV": {"ωB97M-V": 10.51, "PBE0-D3(BJ)": 10.27, "r²SCAN-D4": 9.97, "B2GP-PLYP-D3(BJ)": 10.66, "CCSD(T)": 10.71}, "agreement": "They agree on its sign, and span 0.74 eV (7% of ωB97M-V's).", "of_which_eV": {"spin–orbit": 0.0}}, "adiabatic_ionisation_energy": {"eV": {"ωB97M-V": 9.51, "PBE0-D3(BJ)": 9.36, "r²SCAN-D4": 9.2, "B2GP-PLYP-D3(BJ)": 9.54, "CCSD(T)": 9.72}, "agreement": "They agree on its sign, and span 0.52 eV (5% of ωB97M-V's).", "of_which_eV": {"zero-point": -0.04, "spin–orbit": 0.0}}, "the_ion's_relaxation_from_the_neutral's_structure_in_ωB97M-V_eV": -0.96, "the_orbital_that_is_emptied_in_ωB97M-V": {"percent_on": {"O 2p": 70, "C 2p": 15, "H 1s": 12}, "rms_radius_Å": 1.4, "without_that_electron_it_is_a": "doublet"}}, "attachment": {"notes": ["At the neutral's structure, HOCH2CH2OH⁻ isn't bound in these calculations, so no vertical affinity is given.", "No form of HOCH2CH2OH⁻ was found that holds its electron and lies less than 1 eV above HOCH2CH2OH, in ωB97X-D3(BJ) and without zero-point energy."]}, "breaking": {"a_threshold_is": "The least energy that an electron has to bring, for two parts at rest in their lowest forms. An ion can appear later than that, since no barrier or rate of breaking is calculated, and attachment happens only at the molecule's resonances, which aren't calculated either. A negative threshold means that the step gives out energy. To break a bond into neutrals or an ion pair, an electron usually has to excite the molecule first, which can take several eV more than the energy given. Only the breaks that are listed were calculated, and another, such as one within a ligand or the loss of H2 or HX, may need less.", "breaks": [{"parts": [{"species": "CH2OH", "name": "hydroxymethyl radical", "spins": {"CH2OH": "doublet", "CH2OH⁺": "singlet", "CH2OH⁻": "singlet"}, "in_ωB97M-V_eV": {"adiabatic ionisation energy": 7.48, "adiabatic electron affinity": -0.22}}], "thresholds": [{"bond dissociation energy at 0 K": "HOCH2CH2OH → CH2OH + CH2OH", "eV": {"ωB97M-V": 3.57, "PBE0-D3(BJ)": 3.43, "r²SCAN-D4": 3.23, "B2GP-PLYP-D3(BJ)": 3.49, "CCSD(T)": 3.6}, "agreement": "They agree on its sign, and span 0.37 eV (10% of ωB97M-V's).", "of_which_eV": {"zero-point": -0.3, "spin–orbit": 0.0}}, {"dissociative ionisation": "e⁻ + HOCH2CH2OH → CH2OH⁺ + CH2OH + 2 e⁻", "eV": {"ωB97M-V": 11.04, "PBE0-D3(BJ)": 11.08, "r²SCAN-D4": 10.97, "B2GP-PLYP-D3(BJ)": 11.0, "CCSD(T)": 11.11}, "agreement": "They agree on its sign, and span 0.14 eV (1% of ωB97M-V's).", "of_which_eV": {"zero-point": -0.21, "spin–orbit": 0.0}, "dissociation_energy_of_HOCH2CH2OH⁺_into_these_in_ωB97M-V_eV": 1.53}, {"dissociative attachment": "e⁻ + HOCH2CH2OH → CH2OH⁻ + CH2OH", "eV": {"ωB97M-V": 3.79, "PBE0-D3(BJ)": 3.84, "r²SCAN-D4": 3.66, "B2GP-PLYP-D3(BJ)": 3.8, "CCSD(T)": 3.8}, "agreement": "They agree on its sign, and span 0.18 eV (5% of ωB97M-V's).", "of_which_eV": {"zero-point": -0.35, "spin–orbit": 0.0}}, {"ion pair": "e⁻ + HOCH2CH2OH → CH2OH⁺ + CH2OH⁻ + e⁻", "eV": {"ωB97M-V": 11.26, "PBE0-D3(BJ)": 11.49, "r²SCAN-D4": 11.4, "B2GP-PLYP-D3(BJ)": 11.32, "CCSD(T)": 11.31}, "agreement": "They agree on its sign, and span 0.23 eV (2% of ωB97M-V's).", "of_which_eV": {"zero-point": -0.26, "spin–orbit": 0.0}}]}, {"parts": [{"species": "CH2CH2OH", "spins": {"CH2CH2OH": "doublet", "CH2CH2OH⁺": "singlet", "CH2CH2OH⁻": "singlet"}, "in_ωB97M-V_eV": {"adiabatic ionisation energy, to CH2CH2OH⁺ (rearranged)": 6.29, "adiabatic electron affinity": 0.64}, "notes": ["CH2CH2OH⁺ has 1 stretched or broken C–H bond (2.07 Å) and 1 new C–H contact at a bonding distance (1.10 Å).", "In the search's def2-SVP, the lowest form with the neutral's bonds is a triplet 4.2 eV higher, which may not be a minimum."]}, {"species": "OH", "name": "hydroxyl radical", "spins": {"OH": "doublet", "OH⁺": "triplet", "OH⁻": "singlet"}, "in_ωB97M-V_eV": {"adiabatic ionisation energy": 12.98, "adiabatic electron affinity": 1.7}}], "thresholds": [{"bond dissociation energy at 0 K": "HOCH2CH2OH → CH2CH2OH + OH", "eV": {"ωB97M-V": 4.05, "PBE0-D3(BJ)": 3.92, "r²SCAN-D4": 3.76, "B2GP-PLYP-D3(BJ)": 3.96, "CCSD(T)": 4.04}, "agreement": "They agree on its sign, and span 0.29 eV (7% of ωB97M-V's).", "of_which_eV": {"zero-point": -0.33, "spin–orbit": 0.0}}, {"dissociative ionisation": "e⁻ + HOCH2CH2OH → CH2CH2OH⁺ (rearranged) + OH + 2 e⁻", "eV": {"ωB97M-V": 10.33, "PBE0-D3(BJ)": 10.33, "r²SCAN-D4": 10.23, "B2GP-PLYP-D3(BJ)": 10.32, "CCSD(T)": 10.46}, "agreement": "They agree on its sign, and span 0.23 eV (2% of ωB97M-V's).", "of_which_eV": {"zero-point": -0.24, "spin–orbit": 0.0}, "dissociation_energy_of_HOCH2CH2OH⁺_into_these_in_ωB97M-V_eV": 0.83}, {"dissociative ionisation": "e⁻ + HOCH2CH2OH → CH2CH2OH + OH⁺ + 2 e⁻", "eV": {"ωB97M-V": 17.03, "PBE0-D3(BJ)": 16.88, "r²SCAN-D4": 16.75, "B2GP-PLYP-D3(BJ)": 16.89, "CCSD(T)": 16.97}, "agreement": "They agree on its sign, and span 0.28 eV (2% of ωB97M-V's).", "of_which_eV": {"zero-point": -0.37, "spin–orbit": 0.0}, "dissociation_energy_of_HOCH2CH2OH⁺_into_these_in_ωB97M-V_eV": 7.52}, {"dissociative attachment": "e⁻ + HOCH2CH2OH → CH2CH2OH⁻ + OH", "eV": {"ωB97M-V": 3.41, "PBE0-D3(BJ)": 3.42, "r²SCAN-D4": 3.31, "B2GP-PLYP-D3(BJ)": 3.39, "CCSD(T)": 3.39}, "agreement": "They agree on its sign, and span 0.11 eV (3% of ωB97M-V's).", "of_which_eV": {"zero-point": -0.36, "spin–orbit": 0.0}}, {"dissociative attachment": "e⁻ + HOCH2CH2OH → CH2CH2OH + OH⁻", "eV": {"ωB97M-V": 2.34, "PBE0-D3(BJ)": 2.34, "r²SCAN-D4": 2.15, "B2GP-PLYP-D3(BJ)": 2.22, "CCSD(T)": 2.26}, "agreement": "They agree on its sign, and span 0.19 eV (8% of ωB97M-V's).", "of_which_eV": {"zero-point": -0.33, "spin–orbit": 0.0}}, {"ion pair": "e⁻ + HOCH2CH2OH → CH2CH2OH⁺ (rearranged) + OH⁻ + e⁻", "eV": {"ωB97M-V": 8.63, "PBE0-D3(BJ)": 8.75, "r²SCAN-D4": 8.62, "B2GP-PLYP-D3(BJ)": 8.58, "CCSD(T)": 8.68}, "agreement": "They agree on its sign, and span 0.17 eV (2% of ωB97M-V's).", "of_which_eV": {"zero-point": -0.24, "spin–orbit": 0.0}}]}, {"parts": [{"species": "HOCH2CH2O", "spins": {"HOCH2CH2O": "doublet", "HOCH2CH2O⁺": "singlet", "HOCH2CH2O⁻": "singlet"}, "in_ωB97M-V_eV": {"adiabatic ionisation energy, to HOCH2CH2O⁺ (rearranged)": 6.14, "adiabatic electron affinity": 2.18}, "notes": ["HOCH2CH2O⁺ has 1 stretched or broken C–H bond (1.84 Å) and 1 new O–H contact at a bonding distance (1.00 Å).", "In the search's def2-SVP, the lowest form with the neutral's bonds is a triplet 3.5 eV higher, which may not be a minimum."]}, {"species": "H", "name": "hydrogen atom", "spins": {"H": "doublet", "H⁺": "singlet", "H⁻": "singlet"}, "in_ωB97M-V_eV": {"adiabatic ionisation energy": 13.45, "adiabatic electron affinity": 0.76}}], "thresholds": [{"bond dissociation energy at 0 K": "HOCH2CH2OH → HOCH2CH2O + H", "eV": {"ωB97M-V": 4.38, "PBE0-D3(BJ)": 4.22, "r²SCAN-D4": 4.17, "B2GP-PLYP-D3(BJ)": 4.37, "CCSD(T)": 4.48}, "agreement": "They agree on its sign, and span 0.31 eV (7% of ωB97M-V's).", "of_which_eV": {"zero-point": -0.39, "spin–orbit": 0.0}}, {"dissociative ionisation": "e⁻ + HOCH2CH2OH → HOCH2CH2O⁺ (rearranged) + H + 2 e⁻", "eV": {"ωB97M-V": 10.53, "PBE0-D3(BJ)": 10.48, "r²SCAN-D4": 10.48, "B2GP-PLYP-D3(BJ)": 10.53, "CCSD(T)": 10.66}, "agreement": "They agree on its sign, and span 0.18 eV (2% of ωB97M-V's).", "of_which_eV": {"zero-point": -0.33, "spin–orbit": 0.0}, "dissociation_energy_of_HOCH2CH2OH⁺_into_these_in_ωB97M-V_eV": 1.02}, {"dissociative ionisation": "e⁻ + HOCH2CH2OH → HOCH2CH2O + H⁺ + 2 e⁻", "eV": {"ωB97M-V": 17.84, "PBE0-D3(BJ)": 17.86, "r²SCAN-D4": 17.78, "B2GP-PLYP-D3(BJ)": 17.95, "CCSD(T)": 18.08}, "agreement": "They agree on its sign, and span 0.30 eV (2% of ωB97M-V's).", "of_which_eV": {"zero-point": -0.39, "spin–orbit": 0.0}, "dissociation_energy_of_HOCH2CH2OH⁺_into_these_in_ωB97M-V_eV": 8.33}, {"dissociative attachment": "e⁻ + HOCH2CH2OH → HOCH2CH2O⁻ + H", "eV": {"ωB97M-V": 2.21, "PBE0-D3(BJ)": 2.13, "r²SCAN-D4": 2.06, "B2GP-PLYP-D3(BJ)": 2.15, "CCSD(T)": 2.2}, "agreement": "They agree on its sign, and span 0.15 eV (7% of ωB97M-V's).", "of_which_eV": {"zero-point": -0.41, "spin–orbit": 0.0}}, {"dissociative attachment": "e⁻ + HOCH2CH2OH → HOCH2CH2O + H⁻", "eV": {"ωB97M-V": 3.62, "PBE0-D3(BJ)": 3.64, "r²SCAN-D4": 3.49, "B2GP-PLYP-D3(BJ)": 3.86, "CCSD(T)": 3.76}, "agreement": "They agree on its sign, and span 0.37 eV (10% of ωB97M-V's).", "of_which_eV": {"zero-point": -0.39, "spin–orbit": 0.0}}, {"ion pair": "e⁻ + HOCH2CH2OH → HOCH2CH2O⁺ (rearranged) + H⁻ + e⁻", "eV": {"ωB97M-V": 9.77, "PBE0-D3(BJ)": 9.9, "r²SCAN-D4": 9.81, "B2GP-PLYP-D3(BJ)": 10.02, "CCSD(T)": 9.94}, "agreement": "They agree on its sign, and span 0.25 eV (3% of ωB97M-V's).", "of_which_eV": {"zero-point": -0.33, "spin–orbit": 0.0}}]}, {"parts": [{"species": "HOCHCH2OH", "spins": {"HOCHCH2OH": "doublet", "HOCHCH2OH⁺": "singlet", "HOCHCH2OH⁻": "singlet"}, "in_ωB97M-V_eV": {"adiabatic ionisation energy": 6.56, "adiabatic electron affinity, to HOCHCH2OH⁻ (as loosely held pieces)": 2.63}, "notes": ["HOCHCH2OH⁻ has 1 stretched or broken O–H bond (1.68 Å), 1 stretched or broken C–O bond (3.46 Å) and 1 new O–H contact at a bonding distance (1.00 Å). Without the long bonds, its pieces are C2H3O (Hirshfeld charge -0.82) and OH2 (Hirshfeld charge -0.18).", "In the search's def2-SVP, the lowest form with the neutral's bonds is a singlet 2.4 eV higher, which may not be a minimum."]}, {"species": "H", "name": "hydrogen atom", "spins": {"H": "doublet", "H⁺": "singlet", "H⁻": "singlet"}, "in_ωB97M-V_eV": {"adiabatic ionisation energy": 13.45, "adiabatic electron affinity": 0.76}}], "thresholds": [{"bond dissociation energy at 0 K": "HOCH2CH2OH → HOCHCH2OH + H", "eV": {"ωB97M-V": 3.96, "PBE0-D3(BJ)": 3.8, "r²SCAN-D4": 3.74, "B2GP-PLYP-D3(BJ)": 3.91, "CCSD(T)": 4.02}, "agreement": "They agree on its sign, and span 0.28 eV (7% of ωB97M-V's).", "of_which_eV": {"zero-point": -0.36, "spin–orbit": 0.0}}, {"dissociative ionisation": "e⁻ + HOCH2CH2OH → HOCHCH2OH⁺ + H + 2 e⁻", "eV": {"ωB97M-V": 10.53, "PBE0-D3(BJ)": 10.49, "r²SCAN-D4": 10.48, "B2GP-PLYP-D3(BJ)": 10.53, "CCSD(T)": 10.66}, "agreement": "They agree on its sign, and span 0.18 eV (2% of ωB97M-V's).", "of_which_eV": {"zero-point": -0.33, "spin–orbit": 0.0}, "dissociation_energy_of_HOCH2CH2OH⁺_into_these_in_ωB97M-V_eV": 1.02}, {"dissociative ionisation": "e⁻ + HOCH2CH2OH → HOCHCH2OH + H⁺ + 2 e⁻", "eV": {"ωB97M-V": 17.42, "PBE0-D3(BJ)": 17.44, "r²SCAN-D4": 17.35, "B2GP-PLYP-D3(BJ)": 17.48, "CCSD(T)": 17.62}, "agreement": "They agree on its sign, and span 0.27 eV (2% of ωB97M-V's).", "of_which_eV": {"zero-point": -0.36, "spin–orbit": 0.0}, "dissociation_energy_of_HOCH2CH2OH⁺_into_these_in_ωB97M-V_eV": 7.91}, {"dissociative attachment": "e⁻ + HOCH2CH2OH → HOCHCH2OH⁻ (as loosely held pieces) + H", "eV": {"ωB97M-V": 1.34, "PBE0-D3(BJ)": 1.31, "r²SCAN-D4": 1.17, "B2GP-PLYP-D3(BJ)": 1.22, "CCSD(T)": 1.3}, "agreement": "They agree on its sign, and span 0.17 eV (13% of ωB97M-V's).", "of_which_eV": {"zero-point": -0.51, "spin–orbit": 0.0}}, {"dissociative attachment": "e⁻ + HOCH2CH2OH → HOCHCH2OH + H⁻", "eV": {"ωB97M-V": 3.2, "PBE0-D3(BJ)": 3.21, "r²SCAN-D4": 3.06, "B2GP-PLYP-D3(BJ)": 3.4, "CCSD(T)": 3.29}, "agreement": "They agree on its sign, and span 0.34 eV (11% of ωB97M-V's).", "of_which_eV": {"zero-point": -0.36, "spin–orbit": 0.0}}, {"ion pair": "e⁻ + HOCH2CH2OH → HOCHCH2OH⁺ + H⁻ + e⁻", "eV": {"ωB97M-V": 9.77, "PBE0-D3(BJ)": 9.9, "r²SCAN-D4": 9.81, "B2GP-PLYP-D3(BJ)": 10.02, "CCSD(T)": 9.94}, "agreement": "They agree on its sign, and span 0.25 eV (3% of ωB97M-V's).", "of_which_eV": {"zero-point": -0.33, "spin–orbit": 0.0}}]}], "notes": ["In ωB97M-V the lowest dissociative ionisation here is e⁻ + HOCH2CH2OH → CH2CH2OH⁺ (rearranged) + OH + 2 e⁻, at 10.33 eV. It's the lowest in the other methods too.", "Of the thresholds given, the lowest whose ion keeps its own bonds is e⁻ + HOCH2CH2OH → HOCHCH2OH⁺ + H + 2 e⁻, at 10.53 eV.", "In ωB97M-V the lowest dissociative attachment here is e⁻ + HOCH2CH2OH → HOCHCH2OH⁻ (as loosely held pieces) + H, at 1.34 eV. It's the lowest in the other methods too.", "Of the thresholds given, the lowest whose ion keeps its own bonds is e⁻ + HOCH2CH2OH → HOCH2CH2O⁻ + H, at 2.21 eV."]}, "structures": [{"species": "HOCH2CH2OH", "spin": "singlet", "starts_relaxed": {"by the learned potential": 36, "by DFT": 3}, "in_ωB97X-D3(BJ)": {"parts": [{"part": "OH", "count": 1, "distances_Å": {"C–O": 1.415, "O–H": 0.964}, "Hirshfeld_charge_e": -0.08}, {"part": "CH2", "count": 1, "distances_Å": {"C–H": [1.093, 1.099]}, "Hirshfeld_charge_e": 0.08}, {"part": "CH2", "count": 1, "distances_Å": {"C–C": 1.514, "C–H": [1.097, 1.098]}, "Hirshfeld_charge_e": 0.06}, {"part": "OH", "count": 1, "distances_Å": {"C–O": 1.427, "O–H": 0.96}, "Hirshfeld_charge_e": -0.06}], "zero_point_energy_eV": 2.348, "atoms_Å": "O 0.000 0.000 0.000; C -1.175 -0.637 0.464; C -2.330 -0.435 -0.494; O -1.945 -1.031 -1.731; H 0.125 -0.292 -0.910; H -1.418 -0.199 1.435; H -1.008 -1.714 0.604; H -2.514 0.638 -0.621; H -3.236 -0.909 -0.094; H -2.548 -0.742 -2.420"}}, {"species": "HOCH2CH2OH⁺", "spin": "doublet", "⟨S²⟩_in_ωB97M-V": 0.75, "starts_relaxed": {"by the learned potential": 42, "by DFT": 3}, "in_ωB97X-D3(BJ)": {"parts": [{"part": "OH", "count": 2, "distances_Å": {"C–O": 1.319, "O–H": 0.97}, "Hirshfeld_charge_e": 0.17, "Hirshfeld_spin": 0.21}, {"part": "CH2", "count": 1, "distances_Å": {"C–H": [1.09, 1.09]}, "Hirshfeld_charge_e": 0.33, "Hirshfeld_spin": 0.29}, {"part": "CH2", "count": 1, "distances_Å": {"C–C": 1.895, "C–H": [1.09, 1.09]}, "Hirshfeld_charge_e": 0.33, "Hirshfeld_spin": 0.29}], "zero_point_energy_eV": 2.309, "atoms_Å": "O 0.000 0.000 0.000; C -0.931 -0.544 0.760; C -2.627 -0.111 0.035; O -2.732 -0.680 -1.151; H 0.358 -0.618 -0.657; H -1.076 -0.005 1.697; H -1.012 -1.631 0.772; H -2.569 0.976 0.077; H -3.206 -0.627 0.800; H -2.501 -0.081 -1.879"}}], "run_times": ["search over shapes, conformers and spins, with the learned potential OrbMol-v2, 5 runs (5 to 10 atoms): 15 to 33 s each on 4 vCPUs (AMD EPYC).", "ωB97X-D3(BJ) relaxations of a neutral species, with its vibrations, and its single points in four functionals and with spin–orbit coupling, and its ions at that structure, its Hartree–Fock orbitals and its dipole in small fields, in PySCF, 7 runs (1 to 10 atoms): 6 to 449 s each on 4 vCPUs (AMD EPYC, Intel Xeon).", "CCSD(T) in a quadruple-zeta basis, in PySCF, 8 runs (9 to 10 atoms): 31 to 326 s each on 8 vCPUs (AMD EPYC, Intel Xeon).", "search over the ions' shapes, conformers and spins, with the learned potential OrbMol-v2, 5 runs (5 to 10 atoms): 27 to 95 s each on 4 vCPUs (AMD EPYC).", "ωB97X-D3(BJ) relaxations of a cation, with its vibrations, and its single points in four functionals and with spin–orbit coupling, in PySCF, 7 runs (1 to 10 atoms): 4 to 349 s each on 4 vCPUs (AMD EPYC).", "ωB97X-D3(BJ) relaxations of an anion, in PySCF (10 atoms): 195 s on 4 vCPUs (AMD EPYC).", "CCSD(T) in a quadruple-zeta basis, in PySCF, 12 runs (1 to 8 atoms): 4 to 175 s each on 4 vCPUs (AMD EPYC).", "ωB97X-D3(BJ) relaxations of an anion, with its vibrations, and its single points in four functionals and with spin–orbit coupling, in PySCF, 6 runs (1 to 9 atoms): 4 to 379 s each on 4 vCPUs (AMD EPYC)."]}